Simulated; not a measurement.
{"property": "segregation of a dopant, solute or vacancy to a planar fault", "host": "Cu", "host_structure": "fcc", "fault": "intrinsic stacking fault on (1 1 1)", "guest": "Nb on a site of Cu", "series": ["Guests on sites of Cu at the intrinsic stacking fault on (1 1 1) in fcc Cu"], "definition": "A segregation energy is that of the cell with the guest at a site, less that with it at the reference, 11.4 Å from the fault's middle. A negative one means that the fault binds the guest.", "method": "r²SCAN, with plane waves and PAW, in a fixed periodic cell of 132 sites, in which the faults lie 23 Å apart and the guest 8.8 Å from its images. The learned potential PET-MAD, which knows no charge, relaxed 15 starts, with the guest or its neighbours pushed off each site. r²SCAN relaxed every atom, from each ideal site, keeping each start's symmetry. The plane waves faded out smoothly about a cutoff of 450 eV, with Gaussian smearing of 0.2 eV, and energies are taken to zero width. It was relaxed on 4×4×1 k-points, and its energy is on 7×7×2. The DFT code's search for lower electronic states ran on each final structure, on the coarser mesh, and included magnetic ones. PBEsol and RPBE repeated the main sites as single points on r²SCAN's structures, at 360 and 360 eV. The structures were scaled by 0.997 for PBEsol and 1.027 for RPBE, which brings the pure host to that functional's own volume. There is no spin–orbit coupling, and no vibration or temperature. Neighbours are listed out to 3.08 Å, or to 1.22 times the nearest one's distance if that is more.", "known_errors": "No segregation energy has been checked directly. The changes that they imply in an intrinsic fault's energy missed their check against four measured alloys of Cu and Ag, with 5 to 10% of solute: all fell, as measured, but the median error was 75% (8 mJ/m²), and the three of Cu fell too far. Wider or longer cells, or denser k-meshes, moved the energies of ten substitutional solutes in nonmagnetic elemental metals by 0.005 eV (5%) on average, and at most by 0.02. Larger cells weren't tried in compounds. A search with three times the starts and no symmetry changed one of 13 cases drawn at random, none of them an interstitial, by over 0.01 eV. That was Ni in TiN, by 0.06, which can leave its site in several directions. A metal's expansion is an estimate, corrected by the finer mesh's stress and a guessed stiffness, and can differ by 0.05 Å from its relaxed structure's.", "segregation_energy_on_the_site_nearest_the_fault's_middle_eV": {"r2SCAN": 0.027, "PBEsol": 0.02, "RPBE": 0.026}, "agreement": "The methods agree on the sign. They span 0.007, or 29% of their mean size.", "lowest_site_near_the_fault": {"height_ang": -3.1, "segregation_energy_eV": {"r2SCAN": -0.022, "PBEsol": -0.022, "RPBE": -0.012}}, "sites": [{"height_ang": -1.04, "segregation_energy_eV": {"r2SCAN": 0.027, "PBEsol": 0.02, "RPBE": 0.026}, "r2SCAN": {"without_the_guest": {"stacking": "hexagonal", "neighbours_ang": "9 Cu at 2.529, 3 Cu at 2.535", "bader_charge_e": 0.0}, "neighbours_ang": "6 Cu at 2.588, 3 Cu at 2.607, 3 Cu at 2.612", "move_off_the_site_ang": 0.0, "bader_charge_e": 1.12, "segregation_on_the_coarser_mesh_eV": 0.026}}, {"height_ang": -3.1, "segregation_energy_eV": {"r2SCAN": -0.022, "PBEsol": -0.022, "RPBE": -0.012}, "r2SCAN": {"without_the_guest": {"stacking": "cubic", "neighbours_ang": "12 Cu at 2.528", "bader_charge_e": 0.0}, "neighbours_ang": "6 Cu at 2.588, 3 Cu at 2.597, 3 Cu at 2.605", "move_off_the_site_ang": 0.01, "bader_charge_e": 1.11, "segregation_on_the_coarser_mesh_eV": -0.026}}, {"height_ang": -5.17, "segregation_energy_eV": {"r2SCAN": -0.012}, "r2SCAN": {"without_the_guest": {"stacking": "cubic", "neighbours_ang": "12 Cu at 2.528", "bader_charge_e": 0.0}, "neighbours_ang": "6 Cu at 2.588, 6 Cu at 2.600", "move_off_the_site_ang": 0.0, "bader_charge_e": 1.1, "segregation_on_the_coarser_mesh_eV": 0.005}}, {"height_ang": -9.3, "segregation_energy_eV": {"r2SCAN": -0.003}, "r2SCAN": {"without_the_guest": {"stacking": "cubic", "neighbours_ang": "12 Cu at 2.528", "bader_charge_e": 0.0}, "neighbours_ang": "6 Cu at 2.587, 6 Cu at 2.601", "move_off_the_site_ang": 0.0, "bader_charge_e": 1.1, "segregation_on_the_coarser_mesh_eV": -0.006}}, {"height_ang": 11.36, "role": "the reference", "stands_at_eV": 0.0, "r2SCAN": {"without_the_guest": {"stacking": "cubic", "neighbours_ang": "12 Cu at 2.528", "bader_charge_e": 0.0}, "neighbours_ang": "6 Cu at 2.588, 6 Cu at 2.601", "move_off_the_site_ang": 0.0, "bader_charge_e": 1.1}}], "change_in_the_fault's_energy_for_each_percent_of_those_sites_mJ_per_m2": {"about": "It's an estimate for dilute guests spread at random, with no segregation. One part sums the energies on the 6 atomic planes of Cu nearest the fault, and is uncertain by about 0.9, from the reference alone. The other is from the fault's own stress, as each per cent changes the lattice by +0.239%, taken as alike along all axes.", "r2SCAN": 0.4, "its_parts": {"from_the_sites": -0.4, "from_the_lattice": 0.8}}, "relaxation_volume_at_the_reference_from_the_cell's_pressure_r2SCAN_ang3": 8.2, "clean_fault_r2SCAN": {"energy_mJ_per_m2": 50.4, "expansion_along_the_normal_ang": 0.01, "volume_for_each_site_ang3": 11.43}, "perfect_crystal_r2SCAN": {"space_group": "Fm-3m (225)", "unstrained_cell_to_which_the_indices_refer": {"a_ang": 3.576, "b_ang": 3.576, "c_ang": 3.576, "alpha": 90.0, "beta": 90.0, "gamma": 90.0}, "bulk_modulus_at_fixed_shape_and_sites_GPa": 162}, "structures_r2SCAN": {"about": "The atoms are those nearest the guest, in Å from it, with z along the fault's normal.", "cell_ang": [[7.585, -4.379, 0.0], [0.0, 8.759, 0.0], [0.0, 0.0, 22.719]], "at_a_height_of_-1.04_ang": ["Nb 0.000 0.000 0.000", "Cu 1.313 2.230 -0.005", "Cu 2.588 0.022 -0.005", "Cu -1.275 -2.252 -0.005", "Cu 1.275 -2.252 -0.005", "Cu -2.588 0.022 -0.005", "Cu -1.313 2.230 -0.005", "Cu 1.297 0.749 2.134", "Cu 0.000 -1.497 2.134", "Cu -1.297 0.749 2.134", "Cu 1.295 0.748 -2.142", "Cu 0.000 -1.495 -2.142", "Cu -1.295 0.748 -2.142", "Cu -2.506 -1.447 -2.068", "Cu 2.506 -1.447 -2.068", "Cu 0.000 2.894 -2.068", "Cu -2.507 -1.448 2.071", "Cu 2.507 -1.448 2.071", "Cu 0.000 2.895 2.071", "Cu 0.000 0.000 4.163", "Cu -3.776 -2.180 -0.003", "Cu 0.000 4.360 -0.003", "Cu 3.776 -2.180 -0.003", "Cu 1.262 -3.669 2.085", "Cu -2.547 2.927 2.085", "Cu 1.259 -3.671 -2.087", "Cu -2.550 2.926 -2.087", "Cu -1.266 -0.731 -4.170", "Cu 0.000 1.461 -4.170", "Cu 1.266 -0.731 -4.170"], "at_the_reference": ["Nb 0.000 0.000 0.000", "Cu 1.294 2.241 0.000", "Cu 2.588 0.000 0.000", "Cu -1.294 -2.241 0.000", "Cu 1.294 -2.241 0.000", "Cu -2.588 0.000 0.000", "Cu -1.294 2.241 0.000", "Cu 1.297 0.749 -2.127", "Cu -1.297 -0.749 2.127", "Cu 1.297 -0.749 2.127", "Cu 0.000 -1.498 -2.127", "Cu 0.000 1.498 2.127", "Cu -1.297 0.749 -2.127", "Cu 2.515 1.452 2.069", "Cu -2.515 -1.452 -2.069", "Cu 0.000 -2.904 2.069", "Cu 2.515 -1.452 -2.069", "Cu -2.515 1.452 2.069", "Cu 0.000 2.904 -2.069", "Cu 3.793 2.190 0.000", "Cu 0.000 4.379 0.000", "Cu 3.793 -2.190 0.000", "Cu 2.545 -2.927 2.079", "Cu 1.262 -3.667 -2.079", "Cu -1.262 3.667 2.079", "Cu -2.545 2.927 -2.079", "Cu 1.265 0.730 4.158", "Cu -1.265 -0.730 -4.158", "Cu 0.000 -1.461 4.158", "Cu 1.265 -0.730 -4.158"]}, "run_times": ["r²SCAN relaxation of the perfect crystal, in the DFT code (1 atoms): 12 s on 8 vCPUs (AMD EPYC).", "r²SCAN relaxation of a fault, with single points of it and of the perfect crystal, in the DFT code (11 atoms): 221 s on 16 vCPUs (AMD EPYC).", "a search of a guest's sites and forms on the learned potential PET-MAD (132 atoms): 47 s on 16 vCPUs (Intel Xeon).", "r²SCAN runs of the wide cell without a guest, in the DFT code, 2 runs (132 atoms): 45 to 160 s each on 16 vCPUs (AMD EPYC).", "r²SCAN relaxation and single point of a guest at one site, in the DFT code, 5 runs (132 atoms): 664 to 1,270 s each on 16 vCPUs (AMD EPYC).", "PBEsol search for the perfect crystal's volume, in the DFT code (1 atoms): 4 s on 8 vCPUs (AMD EPYC).", "PBEsol single points on r²SCAN's structures, in the DFT code, 3 runs (132 atoms): 230 to 611 s each on 16 vCPUs (AMD EPYC).", "RPBE search for the perfect crystal's volume, in the DFT code (1 atoms): 6 s on 8 vCPUs (AMD EPYC).", "RPBE single points on r²SCAN's structures, in the DFT code, 3 runs (132 atoms): 288 to 409 s each on 16 vCPUs (AMD EPYC)."]}